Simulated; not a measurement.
{"formula": "SrPt2Zn2", "space_group": "P4/nmm", "property": "plasma frequency and Fermi velocity", "method": {"name": "r²SCAN", "program": "The DFT code and BoltzTraP2 26.3.1", "known_error": "In our tests on 28 metals, its plasma frequencies missed the measured ones by 13% in the median and were mostly too high, most of all in the magnets Fe and FeSn, at 1.7 and 2.6 times the measured."}, "notes": ["BoltzTraP2 interpolated the bands from 252 irreducible k-points. The sums over the Fermi surface are at 300 K, without spin–orbit coupling. The plasma frequency is Drude's, unscreened. All electrons are taken to have one mean free path λ, which isn't calculated. Correlations that make electrons heavier are left out."], "values": {"plasma_frequency_eV": 4.03, "rms_fermi_velocity_1e5_m_per_s": 6.18, "resistivity_times_mean_free_path_1e-16_ohm_m2": 21.1, "lowest_plasma_frequency_eV": 2.98, "highest_plasma_frequency_eV": 4.46, "resistivity_times_mean_free_path_along_best_axis_1e-16_ohm_m2": 17.2, "resistivity_times_mean_free_path_along_worst_axis_1e-16_ohm_m2": 38.4}, "structure": {"origin_choice": 2, "cell": {"a": 4.287, "c": 10.542}, "sites": [["Sr", "2c", 0.25, 0.25, 0.2444], ["Pt", "2a", 0.75, 0.25, 0], ["Pt", "2c", 0.25, 0.25, 0.6315], ["Zn", "2b", 0.75, 0.25, 0.5], ["Zn", "2c", 0.25, 0.25, 0.8704]], "relaxed_in": "r²SCAN", "starting_structure": "a calculated one from the Alexandria database"}, "ground_state": {"method": "r²SCAN", "program": "dft", "energy_above_hull_meV_per_atom": 1, "magnetic_order": "none"}, "notes_on_the_results": {"notes": ["The plasma frequency is 4.46 eV in the ab plane and 2.98 along c, with a root mean square of 4.03. On their own k-mesh, these sums have 0.32 states per eV and atom at the Fermi level.", "The resistivity times λ is 17.2 × 10⁻¹⁶ Ω m² in the ab plane and 38.4 along c, with a harmonic mean of 21.1.", "The remaining notes are on the crystal's structure and ground state.", "Spin–orbit coupling takes the ground state's density of states at the Fermi level from 0.31 to 0.23 per eV per atom."]}, "run_times": {"this_property": ["r²SCAN single point with band energies (10 atoms, 256 k-points, bands at 50 k-points): 25 s on 4 vCPUs (Intel Xeon).", "r²SCAN single point with band energies, 4 runs (10 atoms, 256 k-points): from 6 s (bands at 252 k-points) to 17 s (bands at 320 k-points) on 16 vCPUs, summing to 51 s.", "BoltzTraP2, band interpolation and Boltzmann transport, 3 runs (10 atoms, 7 bands): from 7 s (252 irreducible k-points) to 9 s (115 irreducible k-points) on 4 vCPUs (AMD EPYC), summing to 24 s.", "Together these used 17 vCPU-minutes."]}}